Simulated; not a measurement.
{"material": "amorphous Al₅₀Ge₅₀ oxide", "nominal_atomic_percent": {"Al": 18.18, "Ge": 18.18, "O": 63.64}, "how_its_cells_were_made": "The learned potential PET-MAD-S 1.6 cooled 6 melts of about 99 atoms (starting temperature 3200 to 3900 K) at 71 to 87 K/ps, with its pressure corrected to DFT's, to 45% of their starting temperature, and then to 300 K in a few ps. VASP, in r²SCAN+rVV10 without spin, then relaxed each glass's atoms and volume at 0 K. Springs kept the hot anions from pairing. So fast a quench leaves more disorder than a real glass has, and the composition may really crystallise or unmix.", "cell": "Number 1 of 6. One cell's values scatter about the glass's.", "atoms_in_the_cell": {"Al": 18, "Ge": 18, "O": 63}, "structure": {"method": "A learned potential's quench, last relaxed in r²SCAN+rVV10 by our DFT code.", "cubic_cell_side_angstrom": 10.912, "positions_angstrom": {"Al": [[8.52, 9.02, 9.49], [2.26, 5.39, 7.99], [10.19, 7.34, 3.43], [7.05, 6.71, 7.64], [3.73, 2.95, 7.39], [10.51, 6.78, 6.73], [3.6, 2.17, 1.9], [4.93, 5.51, 6.18], [8.22, 5.68, 5.45], [3.76, 6.56, 10.8], [0.03, 4.86, 4.19], [1.43, 6.62, 1.78], [7.51, 8.18, 1.3], [9.47, 2.64, 5.24], [3.82, 10.9, 8.58], [1.52, 1.02, 6.58], [1.46, 2.54, 3.93], [1.41, 2.5, 0.58]], "Ge": [[3.38, 9.31, 0.37], [3.94, 7.94, 8.03], [9.94, 3.81, 10.73], [3.98, 3.98, 10.13], [10.14, 10.7, 4.38], [7.24, 9.87, 6.87], [5.76, 2.09, 3.3], [7.72, 8.51, 4.15], [0.66, 10.64, 9.86], [0.94, 9.74, 1.92], [6.5, 1.88, 6.2], [0.2, 3.58, 7.86], [6.85, 5.38, 10.73], [6.08, 10.63, 0.09], [3.39, 4.89, 3.57], [9.88, 6.83, 0.29], [10.46, 9.92, 7.32], [7.6, 2.49, 1.05]], "O": [[5.13, 2.92, 6.28], [7.42, 9.36, 10.83], [6.37, 0.41, 7.22], [9.05, 1.07, 4.46], [1.9, 2.14, 2.26], [1.9, 3.5, 8.28], [6.73, 8.88, 5.52], [0.18, 0.01, 2.92], [6.99, 9.03, 2.71], [9.81, 3.5, 9.01], [0.23, 9.58, 0.31], [2.56, 10.29, 1.63], [8.73, 6.65, 6.86], [5.23, 6.99, 7.26], [4.28, 7.91, 9.79], [10.73, 3.03, 3.94], [6.78, 6.67, 0.95], [3.09, 1.25, 7.58], [2.21, 1.61, 5.12], [4.68, 3.12, 8.88], [4.46, 5.81, 4.52], [10.86, 6.59, 5.0], [0.65, 3.99, 0.31], [0.44, 5.35, 7.47], [4.94, 5.2, 0.13], [2.89, 5.37, 9.74], [0.9, 0.0, 8.05], [8.3, 6.83, 4.07], [9.18, 7.5, 9.8], [0.73, 1.33, 10.47], [6.14, 1.1, 4.62], [6.88, 3.61, 10.85], [10.88, 2.35, 6.62], [1.89, 4.31, 4.3], [4.28, 3.31, 3.14], [8.01, 2.65, 6.29], [9.32, 2.55, 0.84], [5.15, 0.29, 9.69], [3.55, 4.73, 6.95], [8.91, 10.29, 6.55], [2.48, 7.11, 7.71], [9.23, 7.73, 1.69], [7.14, 2.96, 2.69], [3.21, 2.81, 0.3], [10.91, 5.81, 2.68], [2.89, 7.69, 0.93], [0.65, 6.67, 0.2], [9.48, 9.03, 4.15], [0.38, 10.59, 5.75], [10.91, 8.29, 7.41], [7.25, 0.84, 0.7], [9.81, 10.18, 9.1], [6.91, 5.8, 9.09], [2.6, 10.16, 9.85], [8.97, 5.25, 0.22], [6.68, 5.45, 6.19], [7.34, 8.66, 8.16], [0.84, 8.15, 2.7], [4.97, 1.17, 2.04], [4.09, 9.56, 7.51], [5.01, 9.54, 0.94], [2.82, 5.52, 2.06], [9.4, 4.48, 5.15]]}}, "density": {"method": "The volume that VASP's r²SCAN+rVV10 gave after the learned potential's quench.", "known_error": "It was 4% from the measured density (root mean square) in 45 oxide glasses and dense films.", "g_per_cm3": 3.58}, "thermal_conductivity": {"method": "Calculated by the harmonic theory of Allen and Feldman, in r²SCAN+rVV10 without spin, by our plane-wave PAW DFT code. That relaxed the cell's atoms again at its volume, to 0.003 eV/Å, and found its force constants by perturbation theory, at 500 eV and Γ. They were interpolated to 4×4×4 wavevectors, with the long-ranged forces of the Born charges. A mode's diffusivity sums its couplings to the others by the heat flux, and we gave that sum's delta function a Gaussian's standard deviation of 1.3 meV, which is four spacings of the lower half of the modes. The modes have Bose–Einstein statistics, and the structure is frozen at every temperature. Anharmonicity, the long free paths of sound waves, any electrons' heat and a film's interfaces are left out.", "known_error": "It usually reads low, and it failed its check on films. For about 55 bulk oxide glasses at room temperature, it gave a median 0.8 of the measured value, and 0.65 to 1.1 for eight in ten. About a quarter of those were measured as diffusivities, which we multiplied by our own heat capacities. For 19 oxide and nitride films the median was 0.8 too, but that range was 0.5 to 1.6, and it predicted the changes between one laboratory's films no better than assuming none. In–Zn and In–Ga–Zn oxides read 0.45 to 0.75, and no oxide of Hf or Zr could be checked. Other temperatures are nearly unchecked, and the cold values can be much lower still, as Si₃N₄'s was at 100 K.", "at_300_k_w_per_m_k": 0.78, "along_x_y_and_z_at_300_k_w_per_m_k": [0.766, 0.791, 0.782], "by_temperature_w_per_m_k": {"100 K": 0.396, "150 K": 0.546, "200 K": 0.65, "250 K": 0.724, "300 K": 0.78, "400 K": 0.853, "500 K": 0.896, "600 K": 0.923}}, "dielectric_response": {"method": "Perturbation theory in r²SCAN+rVV10 by our DFT code, on a shifted 2×2×2 mesh, with the ions' part from the harmonic modes at Γ. One soft mode can dominate that part in a cell.", "known_error": "These weren't themselves checked against measurements. In 356 oxide cells both constants were a median 2% above those of a method in VASP, whose static constant erred by about 25% against measured oxides. That one was 1.6 to 1.8 times too high for five of nine films with much La or Zr, and only 0.4 to 0.6 of the four highest measured constants, those of Nb₂O₅, SrTa₂O₆, LaLuO₃ and a bismuth borate.", "electronic_dielectric_constant": 2.78, "static_dielectric_constant": 7.43, "mean_born_charges_e": {"Al": 2.79, "Ge": 3.29, "O": -1.73}}, "run_times": ["r²SCAN+rVV10 relaxation, perturbation theory with a field and Allen–Feldman sums in our DFT code (99 atoms): 481 s on 16 vCPUs (AMD EPYC)."]}